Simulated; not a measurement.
{"formula": "K2SO4", "space_group": "Pnma", "property": "relaxed structure and ground state", "method": {"name": "RPBE", "program": "dft", "in_general": "The crystal is relaxed with density functional theory in a plane-wave PAW code, using RPBE, a GGA functional, with spin. DFT starts from a learned potential's guess (PET-MAD or PET-OMat) where that lies near the starting structure, and from the starting structure too where the guess goes far. A few collinear magnetic orders are tried wherever a moment survives, and the relaxation keeps the starting symmetry unless such an order lowers it. All this is at 0 K, for perfectly ordered crystals, without zero-point energy, spin–orbit coupling, a Hubbard U or long-range dispersion forces."}, "structure": {"cell": {"a": 7.855, "b": 6.039, "c": 10.633}, "sites": [["K", "4c", -0.0048, 0.25, 0.1984], ["K", "4c", 0.3242, 0.25, 0.9204], ["S", "4c", 0.2724, 0.25, 0.587], ["O", "4c", 0.1908, 0.25, 0.4578], ["O", "4c", 0.4624, 0.25, 0.5749], ["O", "8d", 0.2153, 0.0457, 0.6572]], "relaxed_in": "RPBE", "starting_structure": "a measured one from the Crystallography Open Database", "before_relaxation": {"space_group": "Pnma", "cell": {"a": 7.478, "b": 5.77, "c": 10.071}, "sites": [["K", "4c", 0.0109, 0.25, 0.2045], ["K", "4c", 0.326, 0.25, 0.9106], ["S", "4c", 0.267, 0.25, 0.5801], ["O", "4c", 0.2024, 0.25, 0.4415], ["O", "4c", 0.4632, 0.25, 0.5838], ["O", "8d", 0.1983, 0.0412, 0.6478]]}}, "values": {"volume_Å3_per_atom": 18.02, "density_g_per_cm3": 2.29, "formation_energy_eV_per_atom": -1.73, "band_gap_eV": 4.97, "least_direct_gap_eV": 4.97, "magnetic_order": "none"}, "measured": ["Measured at 296 K: a = 7.478 Å, b = 5.770 Å and c = 10.071 Å (Ojima et al., Acta Crystallographica B, 1995; COD 2101318). The relaxed volume is 16.1% larger. In the measured cell, the relaxed fractional coordinates put every atom within 0.19 Å of its measured place. One K atom's nearest neighbours in the measured crystal include O at 2.78 Å, and in the relaxed one those two lie 3.16 Å apart."], "notes_on_the_results": {"notes": ["Relaxed K₂SO₄: space group Pnma, 28 atoms in the primitive cell, 18.02 Å³ per atom, 2.29 g/cm³", "Neighbours: K1 has 9 O at 2.88 to 3.31 Å. K2 has 10 O at 2.84 to 3.41 Å [1 more O at 3.83 Å]. S has 4 O (1 at 1.50, 2 at 1.51 and 1 at 1.52 Å). O1 has 1 S at 1.52 Å and 5 K (1 at 2.91, 2 at 3.05 and 2 at 3.16 Å). O2 has 1 S at 1.50 Å and 4 K (1 at 2.84, 1 at 2.92 and 2 at 3.31 Å). O3 has 1 S at 1.51 Å and 5 K at 2.88 to 3.41 Å. The shortest K–S distance is 3.50 Å and K–K 3.93 Å.", "Formation energy: −1.730 eV per atom, from bcc K (space group Im-3m), orthorhombic S₈ (space group Fddd) and O₂ molecules.", "Magnetism: no moments survive from a start with parallel spins.", "Band gap (RPBE): 4.97 eV, direct, at Γ."]}, "run_times": {"this_calculation": ["RPBE single point, 2 runs (28 atoms): 29 s (72 k-points) and 39 s (24 k-points, spin-polarised) on 4 vCPUs (Intel Xeon).", "RPBE relaxation (28 atoms, 24 k-points, 15 steps): 2.8 min on 4 vCPUs (AMD EPYC).", "RPBE single point with band energies (28 atoms, 24 k-points, bands at 57 k-points): 14 s on 16 vCPUs (AMD EPYC).", "RPBE single point with band energies (28 atoms, 24 k-points, bands at 4 k-points): 27 s on 4 vCPUs (Intel Xeon).", "Together these used 21 vCPU-minutes."]}}